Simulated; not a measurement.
{"formula": "Mg2Cd2TeSe3", "space_group": "C2", "property": "surface energy and band edges", "of": {"face": "(0 0 1)", "termination": "half a plane of Te, with Cd at 0.72 Å beneath it as cut"}, "method": {"name": "r²SCAN+rVV10 on a slab, with HSE06 for the band edges that are marked so", "program": "dft", "known_error": "In our tests on ten faces, ionisation energies were on average 0.4 eV off in HSE06 and 0.8 in r²SCAN, and up to 1.1 and 1.7 too low (MgO), and seven faces' affinities 0.3 and 0.4 eV off on average, and up to 0.9 and 1.2; the surface energy is untested."}, "notes": ["The band edges are the crystal's own, and leave out the face's states in the gap.", "The cut leaves half of one plane on each side, and a face that ends in a whole plane can have very different values.", "The cut breaks 4.8 Cd–Se (2.67 Å), 2.4 Cd–Te (2.79 Å) and 2.4 Mg–Te (2.76 Å) bonds per nm², for the two new faces together.", "The slab is bare and stoichiometric. A learned potential (PET-OMat) chose its cut and starting positions, from which r²SCAN+rVV10 relaxed it, with its middle held. A reconstruction may have been missed.", "The remaining notes are on the crystal's structure and ground state.", "The gap in r²SCAN+rVV10 is typically 20 to 30% too narrow, by our tests.", "With spin–orbit coupling a gap in r²SCAN+rVV10 is usually too narrow, so it needn't be nearer the real one than the gap without."], "caution": "Some of these results are doubtful; see the notes after them.", "structure": {"cell": {"a": 13.672, "b": 6.128, "c": 6.129, "beta": 116.44}, "sites": [["Mg", "4c", 0.132, 0, 0.3975], ["Cd", "4c", 0.128, 0.4753, 0.8691], ["Te", "2a", 0, 0.7496, 0], ["Se", "2b", 0, 0.2245, 0.5], ["Se", "4c", 0.25, 0.2359, 0.2595]], "relaxed_in": "r²SCAN+rVV10", "starting_structure": "a calculated one from the Open Quantum Materials Database", "slab": {"atoms": 64, "thickness_A": 22.0, "surface_cell": {"a": 6.13, "b": 13.67, "gamma": 90.0}}}, "values": {"surface_energy_J_per_m2": 0.73, "ionisation_energy_eV": 6.7, "electron_affinity_eV": 4.73, "ionisation_energy_hse06_eV": 7.0, "electron_affinity_hse06_eV": 4.62, "gap_at_face_eV": 0.62, "filled_surface_states_above_valence_top_eV": 1.35, "tensile_surface_stress_averaged_over_directions_N_per_m": 0.3, "outer_atoms_move_out_from_slab_middle_A": {"Te": 0.13}}, "ground_state": {"method": "r²SCAN+rVV10", "program": "dft", "energy_above_hull_meV_per_atom": 49, "magnetic_order": "none"}, "notes_on_the_results": {"notes": ["Relaxing moves Cd atoms by up to 1.2 Å, so the values are of a face that has rearranged, and may no longer end as it was cut.", "The values leave out spin–orbit coupling, which takes the crystal's gap from 1.97 to 1.82 eV, and can move both band edges.", "Another cut of this face gives 0.64 J/m², as the mean of its two sides.", "Another cut of this face gives 0.67 J/m², as the mean of its two sides."]}, "run_times": {"this_property": ["The learned potential PET-OMat, first guess at the structure, which DFT may not use (8 atoms): 14 s on 4 vCPUs (Intel Xeon).", "The learned potential PET-OMat, screening and relaxations of candidate slabs, 4 runs (at most 128 atoms): from 41 s (1 face) to 3.5 min (15 faces) on 16 vCPUs, summing to 7.2 min.", "r²SCAN+rVV10 relaxation in a fixed cell, 10 runs (cell with vacuum): from 27 s (40 atoms, 3 k-points, 4 steps) to 2.8 min (64 atoms, 6 k-points, 7 steps) on 16 vCPUs, summing to 11 min.", "r²SCAN+rVV10 single point, 23 runs: from 13 s (16 atoms, 30 k-points) to 4.2 min (64 atoms, 40 k-points, cell with vacuum) on 16 vCPUs, summing to 29 min.", "r²SCAN+rVV10 single point, 5 runs: from 11 s (8 atoms, 54 k-points) to 56 s (40 atoms, 2 k-points, cell with vacuum) on 4 vCPUs, summing to 2.6 min.", "r²SCAN+rVV10 single point with band energies, 5 runs (64 atoms, cell with vacuum): from 2.1 min (8 k-points, bands at 14 k-points) to 7.4 min (6 k-points, bands at 17 k-points) on 16 vCPUs, summing to 22 min.", "r²SCAN+rVV10 single point with band energies, 2 runs (8 atoms, bands at 1 k-point): 15 s (32 k-points) and 19 s (48 k-points) on 4 vCPUs (Intel Xeon).", "HSE06 single point (8 atoms, 48 k-points): 17 s on 16 vCPUs (Intel Xeon).", "HSE06 single point, 5 runs (cell with vacuum): from 87 s (40 atoms, 2 k-points) to 16 min (48 atoms, 6 k-points) on 16 vCPUs, summing to 27 min.", "Together these used 26 vCPU-hours.", "These runs were for 7 cuts of its faces together."]}}